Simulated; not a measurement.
{"formula": "SiP2O7", "space_group": "Pa-3", "property": "relaxed structure and ground state", "method": {"name": "PBE0", "program": "dft", "in_general": "The crystal is relaxed with density functional theory in a plane-wave PAW code, using PBE0, a hybrid functional with a quarter of exact exchange, with spin. DFT starts from a learned potential's guess (PET-MAD or PET-OMat) where that lies near the starting structure, and from the starting structure too where the guess goes far. A few collinear magnetic orders are tried wherever a moment survives, and the relaxation keeps the starting symmetry unless such an order lowers it. All this is at 0 K, for perfectly ordered crystals, without zero-point energy, spin–orbit coupling, a Hubbard U or long-range dispersion forces. Here r²SCAN relaxes each crystal first and searches its magnetic orders. PBE0 then relaxes it again on a coarser k-mesh, and its energy is corrected to the usual mesh by the change that r²SCAN shows between the two. In HSE06, where we tested it, that leaves an error of about 2 meV per atom in an insulator, and up to 20 in a metal. Where both functionals give a crystal no moments and a gap of over 0.15 eV, and r²SCAN shows that the coarser mesh displaces its structure, that is corrected in the same way.", "caveats": ["This is the small average cell, with straight P–O–P links. The real cubic crystal has a cell 27 times as large, in which most are bent."]}, "values": {"volume_Å3_per_atom": 11.28, "density_g_per_cm3": 2.97, "formation_energy_eV_per_atom": -2.397, "band_gap_eV": 8.75, "least_direct_gap_eV": 8.75, "magnetic_order": "none"}, "structure": {"cell": {"a": 7.67}, "sites": [["Si", "4a", 0, 0, 0], ["P", "8c", 0.3812, 0.3812, 0.3812], ["O", "4b", 0.5, 0.5, 0.5], ["O", "24d", 0.0609, 0.6957, 0.4002]], "relaxed_in": "PBE0", "starting_structure": "a calculated one from the Materials Project", "before_relaxation": {"space_group": "Pa-3", "cell": {"a": 7.734}, "sites": [["Si", "4a", 0, 0, 0], ["P", "8c", 0.381, 0.381, 0.381], ["O", "4b", 0.5, 0.5, 0.5], ["O", "24d", 0.0609, 0.6952, 0.3988]]}}, "notes_on_the_results": {"notes": ["Relaxed SiP₂O₇: space group Pa-3, 40 atoms in the primitive cell, 11.28 Å³ per atom, 2.97 g/cm³", "Neighbours: Si has 6 O at 1.75 Å [SiO₆ octahedron]. P has 4 O (3 at 1.50 and 1 at 1.58 Å). O1 has 2 P at 1.58 Å (180° apart). O2 has 1 P at 1.50 Å and 1 Si at 1.75 Å (P–O–Si 160°).", "Formation energy: −2.397 eV per atom, from Si (space group Fd-3m), black P (space group Cmce; measured enthalpies start from red P or else from white P, which lies higher) and O₂ molecules.", "Magnetism: no moments.", "r²SCAN had relaxed the crystal to 11.24 Å³ per atom.", "Band gap (PBE0): 8.75 eV, direct, at Γ. On this structure r²SCAN's gap is 6.72 eV, and direct."]}, "run_times": {"this_calculation": ["The learned potential PET-MAD, first guess at the structure, which DFT may not use (40 atoms): 16 s on 4 vCPUs (AMD EPYC).", "r²SCAN single point, 2 runs (40 atoms): 7 s (2×2×2 k-mesh) and 14 s (3×3×3 k-mesh, spin-polarised) on 4 vCPUs (AMD EPYC).", "r²SCAN single point, 2 runs (40 atoms, 5×5×5 k-mesh): 5 to 8 s each on 16 vCPUs (AMD EPYC).", "r²SCAN relaxation (40 atoms, 3×3×3 k-mesh, 6 steps): 11 s on 16 vCPUs (AMD EPYC).", "PBE0 relaxation (40 atoms, 2×2×2 k-mesh, 6 steps): 22 s on 16 vCPUs (AMD EPYC).", "r²SCAN single point with band energies (40 atoms, 3×3×3 k-mesh, bands at 15 k-points): 5 s on 16 vCPUs (AMD EPYC).", "r²SCAN single point with band energies (40 atoms, 3×3×3 k-mesh, bands at 2 k-points): 8 s on 4 vCPUs (AMD EPYC).", "PBE0 single point (40 atoms, 3×3×3 k-mesh): 18 s on 16 vCPUs (AMD EPYC).", "Together these used 21 vCPU-minutes."]}}